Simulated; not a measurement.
{"material": "amorphous B₃₇N₃₁C₂₇H₅ at 2.925 g/cm³", "nominal_atomic_percent": {"B": 37.0, "C": 27.0, "H": 5.0, "N": 31.0}, "how_its_cells_were_made": "Learned potentials (NEPs) cooled 6 melts of about 104 atoms (starting temperature 4000 K) at 8.8 to 560 K/ps, at the stated density. Of several coolings of each, the amorphous one of lowest energy was annealed by the learned potential PET-MAD. The amorphous ones were 5 from NEP89. VASP, in r²SCAN+rVV10 without spin, then relaxed each glass's atoms at 0 K. Springs hindered gas molecules from forming while it was hot. The density is an input. So fast a quench leaves far more dangling bonds than a real film has, and the composition may really crystallise or unmix.", "remarks": ["Some of these results are doubtful; see the notes after them."], "cell": "Number 1 of 5. One cell's values scatter about the glass's.", "atoms_in_the_cell": {"B": 39, "C": 28, "H": 5, "N": 32}, "structure": {"method": "A learned potential's quench, last relaxed in r²SCAN+rVV10 by our DFT code.", "cubic_cell_side_angstrom": 8.826, "positions_angstrom": {"B": [[5.32, 4.44, 8.69], [7.84, 2.58, 0.36], [6.49, 6.12, 5.32], [4.75, 2.53, 1.41], [3.96, 3.31, 6.53], [0.2, 3.76, 7.19], [8.5, 6.33, 7.07], [6.21, 4.55, 2.23], [7.87, 5.06, 0.22], [2.12, 5.63, 6.98], [1.74, 1.93, 1.17], [1.35, 5.53, 2.81], [3.64, 1.94, 4.28], [0.87, 7.77, 3.91], [4.01, 0.71, 6.27], [3.24, 6.3, 0.38], [5.74, 6.55, 8.75], [1.83, 8.11, 1.83], [8.48, 8.1, 5.69], [4.79, 3.6, 3.76], [7.17, 3.73, 4.49], [0.57, 5.36, 5.08], [3.18, 8.21, 4.01], [5.82, 2.15, 5.46], [6.45, 0.3, 6.1], [8.31, 0.47, 7.71], [8.33, 2.01, 5.65], [3.46, 8.4, 8.22], [2.42, 4.08, 8.31], [1.93, 2.25, 6.01], [0.08, 2.92, 2.69], [2.71, 3.24, 2.68], [0.88, 6.22, 0.37], [5.14, 0.24, 3.98], [4.19, 8.22, 1.55], [5.63, 1.97, 7.91], [1.35, 1.46, 3.68], [3.04, 1.73, 8.24], [5.58, 7.02, 2.51]], "C": [[3.63, 7.85, 6.84], [1.05, 0.06, 7.55], [8.29, 4.74, 4.17], [2.17, 0.33, 8.44], [1.15, 8.03, 6.46], [6.1, 7.73, 6.92], [7.65, 7.02, 3.35], [7.0, 7.45, 1.96], [7.39, 5.86, 4.2], [3.91, 5.99, 4.59], [7.78, 5.08, 1.82], [8.11, 6.5, 2.05], [4.72, 0.01, 0.21], [4.03, 2.5, 2.81], [4.85, 7.23, 6.43], [7.27, 6.91, 6.35], [0.03, 4.49, 2.79], [4.12, 5.16, 3.42], [2.73, 6.78, 4.8], [2.41, 7.14, 6.28], [7.54, 8.75, 1.43], [6.0, 8.12, 8.45], [7.26, 1.12, 2.25], [7.22, 0.11, 8.79], [5.0, 6.27, 5.43], [8.26, 8.19, 4.03], [1.42, 6.32, 4.22], [7.66, 0.75, 3.7]], "H": [[6.19, 1.37, 2.24], [3.13, 4.84, 1.67], [8.62, 8.66, 1.49], [5.98, 3.71, 6.89], [6.69, 5.37, 7.43]], "N": [[4.5, 5.84, 8.82], [3.95, 0.46, 4.77], [5.42, 1.22, 6.6], [8.68, 1.73, 4.1], [0.61, 5.22, 6.53], [3.06, 7.34, 1.36], [2.77, 4.77, 2.62], [4.55, 2.93, 5.11], [4.63, 8.17, 2.95], [2.93, 4.33, 6.98], [7.89, 0.55, 6.29], [6.21, 3.77, 3.49], [2.22, 2.11, 4.64], [7.07, 2.88, 5.63], [6.53, 5.33, 8.44], [5.48, 3.7, 1.13], [0.62, 2.63, 6.43], [2.06, 5.57, 8.67], [1.88, 8.69, 3.35], [5.19, 5.7, 2.61], [8.56, 6.38, 8.47], [1.5, 2.43, 2.49], [2.33, 2.82, 0.17], [5.21, 3.44, 7.52], [3.18, 1.93, 6.79], [7.07, 1.6, 8.43], [1.74, 0.53, 0.97], [8.01, 2.25, 1.74], [8.38, 3.75, 8.45], [0.78, 6.71, 1.75], [6.35, 0.76, 4.49], [4.58, 1.54, 0.14]]}}, "density": {"method": "It's an input.", "g_per_cm3": 2.93}, "pressure": {"method": "The static pressure at that density, in r²SCAN+rVV10 by our DFT code.", "known_error": "It was within 1.5 GPa of VASP's in 19 films. It depends on the quench, and isn't a prediction of a deposited film's stress.", "caution": "Some of these results are doubtful; see the notes after them.", "gpa": 11.0, "notes_on_the_results": {"caution": ["At this density the quenched network is strongly compressed, so the values below aren't those of a film that is free of stress."]}}, "thermal_conductivity": {"method": "Calculated by the harmonic theory of Allen and Feldman, in r²SCAN+rVV10 without spin, by our plane-wave PAW DFT code. That relaxed the cell's atoms again at its volume, to 0.003 eV/Å, and found its force constants by perturbation theory, at 500 eV and the k-point (¼, ¼, ¼). They were interpolated to 4×4×4 wavevectors, with the long-ranged forces of the Born charges. A mode's diffusivity sums its couplings to the others by the heat flux, and we gave that sum's delta function a Gaussian's standard deviation of 2.6 meV, which is four spacings of the lower half of the modes. The modes have Bose–Einstein statistics, and the structure is frozen at every temperature. Anharmonicity, the long free paths of sound waves, any electrons' heat and a film's interfaces are left out.", "known_error": "It failed its check, and can read far too low. For 17 films of silicon nitride, silicon and carbon at room temperature, it gave a median 0.7 of the measured value, and 0.4 to 1.0 for eight in ten. It told them apart no better than one constant does. Hydrogenated silicon came out at a third of the measured value, and a bulk diamond-like carbon at under a tenth. Three carbon films read 0.8 to 1.5 at room temperature, and 0.4 to 0.9 at 100 K.", "cautions": ["Some of these results are doubtful; see the notes after them."], "at_300_k_w_per_m_k": 2.0, "along_x_y_and_z_at_300_k_w_per_m_k": [2.19, 1.84, 1.99], "by_temperature_w_per_m_k": {"100 K": 0.472, "150 K": 0.887, "200 K": 1.31, "250 K": 1.68, "300 K": 2.0, "400 K": 2.48, "500 K": 2.8, "600 K": 3.01}, "notes_on_the_results": {"cautions": ["In this cell, halving or doubling the Gaussian changes the value at 300 K by 13%.", "In this cell, halving or doubling the Gaussian changes the value at 100 K by 40%."]}}, "dielectric_response": {"method": "Perturbation theory in r²SCAN+rVV10 by our DFT code, on a shifted 2×2×2 mesh, with the ions' part from the harmonic modes at Γ. One soft mode can dominate that part in a cell.", "known_error": "These weren't checked against measurements, and defect levels in a quenched cell's gap can inflate them. In 16 cells the electronic constant was a median 7% above that of a method in VASP, and the static one 11%.", "electronic_dielectric_constant": 6.25, "static_dielectric_constant": 9.76, "mean_born_charges_e": {"B": 1.99, "C": -0.39, "H": 0.27, "N": -2.13}}, "notes_on_the_results": {"remarks": ["1 of the 6 melts ended with crystallites or stacked layers, and is left out."]}, "run_times": ["r²SCAN+rVV10 relaxation, perturbation theory with a field and Allen–Feldman sums in our DFT code (104 atoms): 377 s on 16 vCPUs (AMD EPYC)."]}